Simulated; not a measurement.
{"series": "Capture at the (+2/+1) level of v_Ga in crystalline InGaZnO₄, with Ga and Zn ordered in rows, alone and with a neighbouring defect", "what_changes": "the neighbour", "about": "These values are gathered from the members' own records, and the series may have further members that aren't given here. A pair of members is compared in the methods that have both. The methods disagree on it if two put it in opposite orders, each by more than any stated margin, and it's otherwise too close to tell if one is within that margin. Signs are counted likewise. A percentage is null where the mean size is within the margin. Agreement between methods doesn't show that they're right.", "quantities": [{"quantity": "the level above the valence band, in eV", "methods_and_checks": ["DFT, in supercells of 120 to 224 sites, with the screened hybrid HSE06, r²SCAN with 1/ε∞ of exact exchange (DD-r²SCAN), the middle-range hybrid HISS and plain r²SCAN. Each has its own band edges and its own curves, along the line between the two charges' minima. A small v is a vacancy. HSE06's levels passed their lab check, missing 55 measured ones, mostly in Si, Ge and GaN, by 0.13 eV on average (10% of the gap), while HISS's and r²SCAN's failed it. HSE06's differences within a host missed by 0.14 eV, nearly their own mean size, its only three in oxides were about 0.4 eV too shallow, and no gate oxide or silicon nitride was checked."], "members": [{"member": "Li_Zn–v_Ga", "note": "Its own record has further notes. It's outside the gap in r²SCAN.", "HSE06": 0.64, "DD-r²SCAN": 1.29, "HISS": 1.18}, {"member": "N_O–v_Ga", "note": "Its own record has further notes. In N_O–v_Ga(+2), N has left its site. In N_O–v_Ga(+1), N has left its site.", "HSE06": 2.03, "DD-r²SCAN": 2.45, "HISS": 2.49, "r²SCAN": 1.05}, {"member": "Zn_Ga–v_Ga", "note": "Its own record has further notes. It's outside the gap in r²SCAN. The search for starts, in HSE06 or r²SCAN, met a state well under its own lowest Zn_Ga–v_Ga(+2), at this charge or another, in which the host had rearranged further or another defect had formed. That state wasn't taken as a start. The search for starts, in HSE06 or r²SCAN, met a state well under its own lowest Zn_Ga–v_Ga(+1), at this charge or another, in which the host had rearranged further or another defect had formed. That state wasn't taken as a start.", "HSE06": 0.16}, {"member": "Hf_In–v_Ga", "note": "It lies on site 1 of In's 2 kinds (6 O at a mean 2.19 Å in the crystal). Its own record has further notes. The search for starts, in HSE06 or r²SCAN, met a state well under its own lowest Hf_In–v_Ga(+2), at this charge or another, in which the host had rearranged further or another defect had formed. That state wasn't taken as a start.", "HSE06": 0.67, "DD-r²SCAN": 1.34, "HISS": 1.3, "r²SCAN": 0.16}, {"member": "W_In–v_Ga", "note": "It lies on site 2 of In's 2 kinds (6 O at a mean 2.19 Å in the crystal). It's outside the gap in r²SCAN.", "HSE06": 0.69, "DD-r²SCAN": 1.35, "HISS": 1.24, "r²SCAN": -0.09}], "agreement": {"margin": 0.03, "all methods": {"on_each_member's_sign": {"agree": 3, "disagree": 1}, "on_each_pair's_order": {"agree": 4, "disagree": 0, "too_close_to_tell": 2}}, "DD-r²SCAN against HSE06": {"on_each_member's_sign": {"agree": 4, "disagree": 0}, "on_each_pair's_order": {"agree": 4, "disagree": 0, "too_close_to_tell": 2}, "mean_difference": 0.6, "mean_absolute_difference_as_percent_of_the_mean_size": 59.6, "mean_absolute_difference_in_changes_between_members_as_percent_of_their_mean_size": 18.1}, "HISS against HSE06": {"on_each_member's_sign": {"agree": 4, "disagree": 0}, "on_each_pair's_order": {"agree": 4, "disagree": 0, "too_close_to_tell": 2}, "mean_difference": 0.545, "mean_absolute_difference_as_percent_of_the_mean_size": 54.1, "mean_absolute_difference_in_changes_between_members_as_percent_of_their_mean_size": 12.4}, "r²SCAN against HSE06": {"on_each_member's_sign": {"agree": 2, "disagree": 1}, "on_each_pair's_order": {"agree": 2, "disagree": 0, "too_close_to_tell": 1}, "mean_difference": -0.757, "mean_absolute_difference_as_percent_of_the_mean_size": 67.0, "mean_absolute_difference_in_changes_between_members_as_percent_of_their_mean_size": 34.6}}}, {"quantity": "the mean of the two charges' relaxation energies, in eV", "methods_and_checks": ["DFT, in supercells of 120 to 224 sites, with the screened hybrid HSE06, r²SCAN with 1/ε∞ of exact exchange (DD-r²SCAN), the middle-range hybrid HISS and plain r²SCAN. Each has its own band edges and its own curves, along the line between the two charges' minima. A small v is a vacancy. These missed their lab check: 20 in HSE06, mostly in GaN, were too large by 0.17 eV on average (53% of their mean), as an offset and not a factor, though changes within a host were good to 28%."], "members": [{"member": "Li_Zn–v_Ga", "note": "Its own record has further notes. In DD-r²SCAN and HISS Li_Zn–v_Ga(+1) changes its electronic state on the way to the conduction band, probably as its remaining hole hops to the carrier's atom.", "HSE06": 1.0, "DD-r²SCAN": 1.2, "HISS": 1.31}, {"member": "N_O–v_Ga", "note": "Its own record has further notes. In N_O–v_Ga(+2), N has left its site. In N_O–v_Ga(+1), N has left its site. HSE06's and r²SCAN's rest on an extended curve.", "HSE06": 1.51, "DD-r²SCAN": 1.6, "HISS": 1.68, "r²SCAN": 1.2}, {"member": "Zn_Ga–v_Ga", "note": "Its own record has further notes. HSE06's rests on an extended curve."}, {"member": "Hf_In–v_Ga", "note": "It lies on site 1 of In's 2 kinds (6 O at a mean 2.19 Å in the crystal). Its own record has further notes. In HSE06 and DD-r²SCAN Hf_In–v_Ga(+1) changes its electronic state on the way to the conduction band, probably as its remaining hole hops to the carrier's atom.", "HSE06": 1.02, "DD-r²SCAN": 1.22, "HISS": 1.33}, {"member": "W_In–v_Ga", "note": "It lies on site 2 of In's 2 kinds (6 O at a mean 2.19 Å in the crystal). r²SCAN's rests on an extended curve.", "HSE06": 1.0, "DD-r²SCAN": 1.2, "HISS": 1.31}]}, {"quantity": "the classical barrier to capturing an electron, in eV, where the level is in the gap and the curves give one under 2.5", "methods_and_checks": ["DFT, in supercells of 120 to 224 sites, with the screened hybrid HSE06, r²SCAN with 1/ε∞ of exact exchange (DD-r²SCAN), the middle-range hybrid HISS and plain r²SCAN. Each has its own band edges and its own curves, along the line between the two charges' minima. A small v is a vacancy. These missed their lab check: half of 16 in HSE06 were 0.12 to 2.3 eV where the measured activation energy is under 0.09, so a high one doesn't show that the real capture is slow."], "members": [{"member": "Li_Zn–v_Ga", "note": "Its own record has further notes. HSE06's, DD-r²SCAN's and HISS's rest on an extended curve. In DD-r²SCAN and HISS Li_Zn–v_Ga(+1) changes its electronic state on the way to the conduction band, probably as its remaining hole hops to the carrier's atom."}, {"member": "N_O–v_Ga", "note": "Its own record has further notes. In N_O–v_Ga(+2), N has left its site. In N_O–v_Ga(+1), N has left its site. HSE06's and r²SCAN's rest on an extended curve.", "HSE06": 0.05, "DD-r²SCAN": 0.0, "HISS": 0.0, "r²SCAN": 0.06}, {"member": "Zn_Ga–v_Ga", "note": "Its own record has further notes. HSE06's rests on an extended curve."}, {"member": "Hf_In–v_Ga", "note": "It lies on site 1 of In's 2 kinds (6 O at a mean 2.19 Å in the crystal). Its own record has further notes. HSE06's, DD-r²SCAN's and HISS's rest on an extended curve. In HSE06 and DD-r²SCAN Hf_In–v_Ga(+1) changes its electronic state on the way to the conduction band, probably as its remaining hole hops to the carrier's atom."}, {"member": "W_In–v_Ga", "note": "It lies on site 2 of In's 2 kinds (6 O at a mean 2.19 Å in the crystal). HSE06's, DD-r²SCAN's and HISS's rest on an extended curve."}]}, {"quantity": "the classical barrier to capturing a hole, in eV, where the level is in the gap and the curves give one under 2.5", "methods_and_checks": ["DFT, in supercells of 120 to 224 sites, with the screened hybrid HSE06, r²SCAN with 1/ε∞ of exact exchange (DD-r²SCAN), the middle-range hybrid HISS and plain r²SCAN. Each has its own band edges and its own curves, along the line between the two charges' minima. A small v is a vacancy. These missed their lab check: half of 16 in HSE06 were 0.12 to 2.3 eV where the measured activation energy is under 0.09, so a high one doesn't show that the real capture is slow."], "members": [{"member": "Li_Zn–v_Ga", "note": "Its own record has further notes. DD-r²SCAN's rests on an extended curve.", "HSE06": 0.02, "DD-r²SCAN": 0.02, "HISS": 0.0}, {"member": "N_O–v_Ga", "note": "Its own record has further notes. In N_O–v_Ga(+2), N has left its site. In N_O–v_Ga(+1), N has left its site.", "HSE06": 0.07, "r²SCAN": 0.0}, {"member": "Zn_Ga–v_Ga", "note": "Its own record has further notes."}, {"member": "Hf_In–v_Ga", "note": "It lies on site 1 of In's 2 kinds (6 O at a mean 2.19 Å in the crystal). Its own record has further notes. HSE06's, DD-r²SCAN's and HISS's rest on an extended curve.", "HSE06": 0.02, "DD-r²SCAN": 0.02, "HISS": 0.0, "r²SCAN": 0.05}, {"member": "W_In–v_Ga", "note": "It lies on site 2 of In's 2 kinds (6 O at a mean 2.19 Å in the crystal). DD-r²SCAN's and HISS's rest on an extended curve.", "HSE06": 0.01, "DD-r²SCAN": 0.04, "HISS": 0.0}]}]}